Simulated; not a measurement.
{"property": "hyperfine couplings of a paramagnetic defect, as ESR and ENDOR would see them", "host": "germanium", "formula": "Ge", "defect": "N on a site of Ge next to an interstitial O", "symbol": "N_Ge–O_i", "charge": 0, "spin_S": "1/2", "method": "Every coupling is calculated by DFT, and not measured, in the plane-wave PAW program VASP 6.6.1 (a patched build), with the tensors as in Szász, Hornos, Marsman and Gali (Phys. Rev. B 88, 075202). Each is under its method's name: the screened hybrid HSE06; DD-PBE0, an unscreened hybrid with a share of 1/ε∞ = 0.065 of exact exchange (with ε∞ from HSE06 in our DFT code); the meta-GGA r²SCAN; or the GGA PBEsol. With less exact exchange a trapped carrier tends to spread further. The cell has 216 sites, on the measured lattice (at 298 K, doi:10.1107/S0021889875010965), with one mean-value k-point, a cutoff of 400 eV and the PAW files Ge_GW, N and O. The starting structure and the spin came from an earlier search over sites, shapes and spins, in r²SCAN and HSE06 in our DFT code. HSE06 relaxed it at that spin, aiming at forces under 0.05 eV/Å. Each method was then made self-consistent at that one structure and spin, from HSE06's orbitals. To show the one k-point's error, which is probably smaller in the hybrids, PBEsol was also run on a 2×2×2 Monkhorst–Pack mesh. The contact term includes VASP's perturbative term for the core's polarisation at N and O, which VASP finds with a GGA's potential in every method. It leaves out the frozen core's polarisation at Ge. No quadrupole coupling is given for Ge, as the field gradient there depends too much on the PAW file or on spin–orbit coupling. The calculation is scalar-relativistic, with no spin–orbit coupling, and so has no g shift and no orbital term. It has no vibrations either. Nuclear spins, moments and abundances are from EasySpin's table, after Stone (IAEA INDC(NDS)-0658 and 0650).", "lab_check": "For nuclei other than transition-metal guests' own, the method passed its check against 73 measured couplings of 45 centres: HSE06's median error in a coupling's size was 7%, with 65 within 30%. DD-PBE0's was 7%, r²SCAN's 10% and PBEsol's 19%. HSE06's median error in 16 measured quadrupole couplings' sizes was 8%, and 58 of 71 centres had the point group of their source's model. Signs weren't checked, and many of the measured values were read from abstracts or from others' tables. Another 8 measured centres have no finished calculation.", "known_error": "In tests in HSE06 on a few centres, the largest coupling of the atom with the most spin changed by up to 7% in a cell twice as large (5 centres, in SiC, AlN, Si₃N₄ and HfO₂), by up to 3% with a higher cutoff and finer grids (9 centres), and by under 1% when relaxed further (10). In the first two of those tests, weaker couplings changed by up to 11% and 6%. All of those were at the Γ point. For five more centres in smaller cells of InGaZnO₄, In₂O₃ and ZnO, three of them at a mean-value point, the higher cutoff and finer grids changed none by over 4%. In narrower gaps the spin reaches further, and the errors are larger: for Se⁺ in Si, in PBEsol, 512 sites on a mesh changed the nearest Si's coupling by about 20%, and a weaker one by over a factor of two. Each PAW file was tested on a few small radicals or free ions, against all-electron X2C in PySCF in the same functional, with the coupling's operator by our own code. Each isotope below has VASP's error in a for the worst test with s-like spin, and for the worst with pure p or d spin, whose a comes from polarisation alone, where there was such a test. Those errors are percentages of the all-electron HSE06 value, and a positive one lies on the side away from zero. With p or d spin, much of r²SCAN's and PBEsol's difference from HSE06 in a is this error in the core's treatment, so b and the atoms' spins compare the functionals more fairly. The field gradients weren't tested in that way. Quadrupole couplings of B, Zn, Ga, Ge and In may be somewhat off. Searching 61 defects again, with three times the random moves, found a lower state at 7 of their 183 stable charges (4%).", "definitions": "Couplings are for H = S·A·I, with the state's whole spin S, and include the sign of the isotope's magnetic moment. The isotropic part a is the contact term. The axial part b is half of the dipolar principal value of largest size, so an axial tensor has a + 2b along its axis and a − b across it. At g = 2, 28.0 MHz splits a line by 1 mT. Vzz is the electric field gradient's principal value of largest size, and η is |Vxx − Vyy|/|Vzz|. In the methods other than HSE06, b and Vzz are from the principal values whose axes lie nearest to HSE06's. An atom's spin is the net spin, in electrons, of all the space that is nearer to it than to any other atom, so a vacancy's is shared among its neighbours. The parts by angular momentum are those within its PAW sphere, which misses much of a diffuse orbital and can take in some of a neighbour's. Places are in Å from the defect's middle. They and the axes are in the Cartesian frame of the primitive cell below. A small v is a vacancy.", "structure_in_HSE06": {"in_words": "One O lies between the sites, with 2 Ge at 1.77 to 1.80 Å. One N lies 0.63 Å from a 4-fold site of Ge, with 3 Ge at 1.92 to 1.97 Å. Those two atoms are 2.72 Å apart. Of the host's other atoms, these have drawn apart: Ge–Ge from 2.45 to 3.34 Å.", "atoms_as_element_x_y_z_spin": ["O -0.80 -1.09 -0.17 0.01", "N 0.80 1.09 0.17 0.10", "Ge -0.09 -0.25 1.22 0.00", "Ge -2.02 -2.37 -0.50 0.00", "Ge 2.17 2.04 1.12 0.01", "Ge -0.27 1.91 -1.27 0.01", "Ge 2.35 -0.80 -1.62 0.47", "Ge -3.41 -0.82 -1.73 0.00", "Ge -0.46 -3.75 -1.75 0.00", "Ge -1.75 0.58 -2.88 0.00", "Ge 1.03 -2.07 2.55 0.00"]}, "spin_on_all_atoms_by_element": {"HSE06": {"Ge": 0.9, "N": 0.1, "O": 0.01}, "DD-PBE0": {"Ge": 0.9, "N": 0.09, "O": 0.01}, "r²SCAN": {"Ge": 0.89, "N": 0.1, "O": 0.01}, "PBEsol": {"Ge": 0.91, "N": 0.09, "O": 0.01}, "PBEsol on the mesh": {"Ge": 0.9, "N": 0.09, "O": 0.01}}, "isotopes": {"¹⁴N": {"I": "1", "γ/2π_MHz/T": 3.078, "Q_barn": 0.02044, "natural_abundance_percent": 99.632, "tests_on_radicals": {"with s-like spin": {"all_electron_a_in_HSE06_MHz": 127, "VASP's_error_percent": {"HSE06": 2, "r²SCAN": 13, "PBEsol": 5}}, "with pure p spin": {"all_electron_a_in_HSE06_MHz": 26.2, "VASP's_error_percent": {"HSE06": 6, "r²SCAN": 67, "PBEsol": 22}}, "VASP's_error_in_b_in_HSE06_percent": 3}}, "¹⁷O": {"I": "5/2", "γ/2π_MHz/T": -5.774, "Q_barn": -0.0256, "natural_abundance_percent": 0.038, "tests_on_radicals": {"with s-like spin": {"all_electron_a_in_HSE06_MHz": -275, "VASP's_error_percent": {"HSE06": 3, "r²SCAN": 15, "PBEsol": 6}}, "with pure p spin": {"all_electron_a_in_HSE06_MHz": -58.8, "VASP's_error_percent": {"HSE06": 5, "r²SCAN": 69, "PBEsol": 19}}, "VASP's_error_in_b_in_HSE06_percent": 2}}, "⁷³Ge": {"I": "9/2", "γ/2π_MHz/T": -1.49, "Q_barn": -0.19, "natural_abundance_percent": 7.73, "tests_on_radicals": {"with s-like spin": {"all_electron_a_in_HSE06_MHz": -209, "VASP's_error_percent": {"HSE06": 1, "r²SCAN": -2, "PBEsol": 1}}, "with pure p spin": {"all_electron_a_in_HSE06_MHz": -60.2, "VASP's_error_percent": {"HSE06": -3, "r²SCAN": -14, "PBEsol": 0}}, "VASP's_error_in_b_in_HSE06_percent": 1}}}, "about_the_shells": "No symmetry was imposed on the runs. The approximate point group has those of the crystal's operations that keep the nearby atoms within 0.07 Å (0.2 Å in a flexible network, if its bonds match), and the main spins and their couplings within 15%, in HSE06 or on a mesh if one was run. Spins and tensors are averaged over it, since the supercell and its k-point often have less symmetry than the defect. Where they split like nuclei by more than that, the group found is too low. A shell is the nuclei of one element that lie about as far from the defect's middle and whose principal values match within about 5% of the largest, by symmetry or by chance. Its values are their mean, and its place, neighbours and axis are those of one of them. Only the defect's own atoms, those with the most spin and the most strongly coupled are given, and none that lies nearly as close to the defect's image in the next cell. The values are for one frozen structure, whose spin can be gathered on fewer atoms than ESR finds. A real centre that hops or tunnels between like distortions shows their average, and one on another of the host's sites may differ.", "approximate_point_group": "C1", "shells": [{"nucleus": "¹⁴N", "count": 1, "role": "the defect's own", "place_Å": "0.80 1.09 0.17", "from_the_nearest_atom_with_the_most_spin_Å": 3.03, "neighbours": "3 Ge at 1.92 to 1.97 Å", "spin_on_each_atom": {"HSE06": 0.096, "DD-PBE0": 0.093, "r²SCAN": 0.1, "PBEsol": 0.085, "PBEsol on the mesh": 0.092}, "spin_in_its_sphere_in_HSE06": {"s": 0.013, "p": 0.053}, "isotropic_a_MHz": {"HSE06": 38.2, "DD-PBE0": 39.2, "r²SCAN": 42.6, "PBEsol": 40.4, "PBEsol on the mesh": 33.1}, "core's_part_of_a_in_HSE06_MHz": -3.4, "axial_b_MHz": {"HSE06": 3.87, "DD-PBE0": 3.6, "r²SCAN": 4.06, "PBEsol": 2.97, "PBEsol on the mesh": 3.43}, "principal_values_in_HSE06_MHz": [46.0, 34.4, 34.3], "axis_of_b_in_HSE06": "-0.53 0.53 0.66", "quadrupole_coupling_eQVzz/h_MHz": {"HSE06": -3.73, "DD-PBE0": -3.4, "r²SCAN": -3.56, "PBEsol": -3.16, "PBEsol on the mesh": -3.13}, "η_in_HSE06": 0.31}, {"nucleus": "¹⁷O", "count": 1, "role": "the defect's own", "caution": "Some of these results are doubtful; see the notes after them.", "place_Å": "-0.80 -1.09 -0.17", "from_the_nearest_atom_with_the_most_spin_Å": 3.48, "neighbours": "2 Ge at 1.77 to 1.80 Å", "spin_on_each_atom": {"HSE06": 0.008, "DD-PBE0": 0.008, "r²SCAN": 0.008, "PBEsol": 0.008, "PBEsol on the mesh": 0.007}, "spin_in_its_sphere_in_HSE06": {"p": 0.003}, "isotropic_a_MHz": {"HSE06": -2.67, "DD-PBE0": -3.28, "r²SCAN": -3.15, "PBEsol": -3.85, "PBEsol on the mesh": -2.16}, "core's_part_of_a_in_HSE06_MHz": 0.47, "axial_b_MHz": {"HSE06": -0.74, "DD-PBE0": -0.76, "r²SCAN": -0.81, "PBEsol": -0.74, "PBEsol on the mesh": -0.68}, "principal_values_in_HSE06_MHz": [-4.16, -2.01, -1.84], "axis_of_b_in_HSE06": "-0.69 0.12 0.71", "quadrupole_coupling_eQVzz/h_MHz": {"HSE06": -6.84, "DD-PBE0": -6.55, "r²SCAN": -6.53, "PBEsol": -6.35, "PBEsol on the mesh": -6.32}, "η_in_HSE06": 0.64, "notes_on_the_results": {"caution": ["Between the one k-point and the mesh, PBEsol differs by over a third in this shell's largest hyperfine coupling, so every method is rough there."]}}, {"nucleus": "⁷³Ge", "count": 1, "role": "the one with the most spin in HSE06", "place_Å": "2.35 -0.80 -1.62", "neighbours": "3 Ge at 2.45 Å", "spin_on_each_atom": {"HSE06": 0.473, "DD-PBE0": 0.399, "r²SCAN": 0.448, "PBEsol": 0.329, "PBEsol on the mesh": 0.339}, "spin_in_its_sphere_in_HSE06": {"s": 0.055, "p": 0.217, "d": -0.002}, "isotropic_a_MHz": {"HSE06": -189, "DD-PBE0": -153, "r²SCAN": -173, "PBEsol": -128, "PBEsol on the mesh": -136}, "axial_b_MHz": {"HSE06": -22.4, "DD-PBE0": -19.0, "r²SCAN": -21.9, "PBEsol": -15.5, "PBEsol on the mesh": -15.9}, "principal_values_in_HSE06_MHz": [-234, -166, -166], "axis_of_b_in_HSE06": "0.59 -0.57 -0.58"}, {"nucleus": "⁷³Ge", "count": 1, "place_Å": "2.37 -3.63 -4.46", "from_the_nearest_atom_with_the_most_spin_Å": 4.01, "neighbours": "4 Ge at 2.45 Å", "spin_on_each_atom": {"HSE06": 0.036, "DD-PBE0": 0.035, "r²SCAN": 0.036, "PBEsol": 0.033, "PBEsol on the mesh": 0.033}, "spin_in_its_sphere_in_HSE06": {"s": 0.005, "p": 0.016, "d": 0.001}, "isotropic_a_MHz": {"HSE06": -17.2, "DD-PBE0": -16.6, "r²SCAN": -17.6, "PBEsol": -16.2, "PBEsol on the mesh": -12.9}, "axial_b_MHz": {"HSE06": -1.94, "DD-PBE0": -1.81, "r²SCAN": -1.99, "PBEsol": -1.63, "PBEsol on the mesh": -1.69}, "principal_values_in_HSE06_MHz": [-21.1, -15.5, -15.0], "axis_of_b_in_HSE06": "0.63 -0.53 -0.56"}, {"nucleus": "⁷³Ge", "count": 1, "place_Å": "5.20 -3.64 -1.64", "from_the_nearest_atom_with_the_most_spin_Å": 4.03, "neighbours": "4 Ge at 2.45 Å", "spin_on_each_atom": {"HSE06": 0.035, "DD-PBE0": 0.035, "r²SCAN": 0.035, "PBEsol": 0.032, "PBEsol on the mesh": 0.032}, "spin_in_its_sphere_in_HSE06": {"s": 0.004, "p": 0.016, "d": 0.001}, "isotropic_a_MHz": {"HSE06": -15.3, "DD-PBE0": -14.8, "r²SCAN": -15.7, "PBEsol": -14.6, "PBEsol on the mesh": -12.2}, "axial_b_MHz": {"HSE06": -1.9, "DD-PBE0": -1.75, "r²SCAN": -1.94, "PBEsol": -1.56, "PBEsol on the mesh": -1.6}, "principal_values_in_HSE06_MHz": [-19.1, -13.7, -13.2], "axis_of_b_in_HSE06": "-0.57 0.53 0.62"}, {"nucleus": "⁷³Ge", "count": 1, "caution": "Some of these results are doubtful; see the notes after them.", "place_Å": "5.20 -0.81 -4.47", "from_the_nearest_atom_with_the_most_spin_Å": 4.03, "neighbours": "4 Ge at 2.45 Å", "spin_on_each_atom": {"HSE06": 0.037, "DD-PBE0": 0.037, "r²SCAN": 0.037, "PBEsol": 0.034, "PBEsol on the mesh": 0.034}, "spin_in_its_sphere_in_HSE06": {"s": 0.004, "p": 0.018, "d": 0.001}, "isotropic_a_MHz": {"HSE06": -12.2, "DD-PBE0": -9.22, "r²SCAN": -11.8, "PBEsol": -6.75, "PBEsol on the mesh": -13.0}, "axial_b_MHz": {"HSE06": -2.1, "DD-PBE0": -2.02, "r²SCAN": -2.18, "PBEsol": -1.88, "PBEsol on the mesh": -1.67}, "principal_values_in_HSE06_MHz": [-16.4, -10.3, -9.87], "axis_of_b_in_HSE06": "0.58 -0.57 -0.58", "notes_on_the_results": {"caution": ["Between the one k-point and the mesh, PBEsol differs by over a third in this shell's largest hyperfine coupling, so every method is rough there."]}}, {"nucleus": "⁷³Ge", "count": 1, "place_Å": "0.96 -5.05 -5.88", "from_the_nearest_atom_with_the_most_spin_Å": 6.17, "neighbours": "4 Ge at 2.45 Å", "spin_on_each_atom": {"HSE06": 0.02, "DD-PBE0": 0.02, "r²SCAN": 0.021, "PBEsol": 0.019, "PBEsol on the mesh": 0.019}, "spin_in_its_sphere_in_HSE06": {"s": 0.003, "p": 0.009}, "isotropic_a_MHz": {"HSE06": -10.2, "DD-PBE0": -11.3, "r²SCAN": -11.0, "PBEsol": -12.3, "PBEsol on the mesh": -10.4}, "axial_b_MHz": {"HSE06": -1.04, "DD-PBE0": -1.01, "r²SCAN": -1.08, "PBEsol": -0.91, "PBEsol on the mesh": -0.93}, "principal_values_in_HSE06_MHz": [-12.2, -9.27, -8.96], "axis_of_b_in_HSE06": "0.62 0.60 0.51"}, {"nucleus": "⁷³Ge", "count": 1, "caution": "Some of these results are doubtful; see the notes after them.", "place_Å": "3.78 0.59 -3.05", "from_the_nearest_atom_with_the_most_spin_Å": 2.45, "neighbours": "4 Ge at 2.44 to 2.45 Å", "spin_on_each_atom": {"HSE06": 0.046, "DD-PBE0": 0.044, "r²SCAN": 0.042, "PBEsol": 0.04, "PBEsol on the mesh": 0.042}, "spin_in_its_sphere_in_HSE06": {"s": 0.001, "p": 0.015, "d": 0.004}, "isotropic_a_MHz": {"HSE06": -2.82, "DD-PBE0": -1.64, "r²SCAN": -4.02, "PBEsol": -0.79, "PBEsol on the mesh": -4.63}, "axial_b_MHz": {"HSE06": -2.08, "DD-PBE0": -1.97, "r²SCAN": -2.02, "PBEsol": -1.78, "PBEsol on the mesh": -1.71}, "principal_values_in_HSE06_MHz": [-6.98, -1.22, -0.26], "axis_of_b_in_HSE06": "0.61 0.51 -0.61", "notes_on_the_results": {"caution": ["Between the one k-point and the mesh, PBEsol differs by over a third in this shell's largest hyperfine coupling, so every method is rough there."]}}], "agreement_between_methods": {"about": "Each is against HSE06. The overlap is 1 − Σ|s − s′|/Σ(|s| + |s′|) over all atoms, and is 1 where their spins are the same. The counts and the mean are over the shells above that have a principal value of 5 MHz or more in HSE06, and the mean is of the changes' sizes, in the principal value whose axis lies nearest to that of HSE06's largest.", "DD-PBE0": {"overlap_of_the_atoms'_spins": 0.92, "shells_with_the_same_sign_of_a": "7 of 7", "same_strongest_shell": true, "mean_change_in_the_largest_principal_value_percent": 11}, "r²SCAN": {"overlap_of_the_atoms'_spins": 0.96, "shells_with_the_same_sign_of_a": "7 of 7", "same_strongest_shell": true, "mean_change_in_the_largest_principal_value_percent": 7}, "PBEsol": {"overlap_of_the_atoms'_spins": 0.82, "shells_with_the_same_sign_of_a": "7 of 7", "same_strongest_shell": true, "mean_change_in_the_largest_principal_value_percent": 20}}, "host_crystal": {"space_group": "Fd-3m", "primitive_cell_Å": ["0.0000 2.8289 -2.8289", "-2.8285 -2.8288 0.0000", "0.0000 2.8289 2.8289"], "supercell_matrix": [[3, 6, 3], [3, 0, 3], [3, 0, -3]], "nearest_image_Å": 17}, "run_times": ["a rough start in PBEsol or PBEsol+U, an HSE06 relaxation, and the couplings in HSE06 and then in the three other methods, and in PBEsol on a mesh, in VASP (217 atoms): 21,810 s on 32 vCPUs (AMD EPYC)."]}